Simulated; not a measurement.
{"formula": "Gd3MnGaS7", "space_group": "P6_3", "property": "relaxed structure and formation energy", "method": {"name": "r²SCAN", "program": "dft", "known_error": "On compounds other than oxides and halides in our tests, it missed measured formation enthalpies by 0.06 eV per atom and volumes by 1.6% on average. Its competing phases and elements may have used any of our builds. Put on one zero, their energies agreed within 0.13 meV per atom in nine of ten, but about one magnetic run in fifty ended in another state."}, "notes": ["A learned potential took the relaxation's first steps, and DFT finished it. No distortion of lower symmetry was looked for, except any that an order of spins or orbitals brings, so the crystal may be unstable against one.", "The hull is built from a list of measured and predicted phases of these elements, in the same method. Most of those were relaxed by a learned potential and then loosely by DFT, which in a few left the potential's cell as it was.", "In our tests the cohesive energies of 22 transition metals missed by 0.4 eV per atom on average, and a compound carries its elements' errors in proportion.", "A label such as S1 counts that element's sites, in the structure's order.", "Our list of phases has no other structure of this formula, so none was compared.", "Its gap is called direct or indirect in the zone of the magnetic cell, which is twice as large as the crystal's primitive cell and folds its bands.", "r²SCAN can choose the wrong magnetic order, or give one to a crystal that really has none."], "caution": "Some of these results are doubtful; see the notes after them.", "structure": {"cell": {"a": 9.771, "c": 6.157}, "sites": [["Gd", "6c", 0.1519, 0.3787, 0], ["Mn", "2a", 0, 0, 0.3163], ["Ga", "2b", "1/3", "2/3", 0.4237], ["S", "2b", "1/3", "2/3", 0.7886], ["S", "6c", 0.0917, 0.5718, 0.2677], ["S", "6c", 0.1022, 0.2407, 0.5816]], "relaxed_in": "r²SCAN", "before_relaxation": {"source": "a calculated one from the Materials Project", "space_group": "P6_3", "cell": {"a": 9.83, "c": 6.088}, "sites": [["Gd", "6c", 0.1406, 0.3757, 0], ["Mn", "2a", 0, 0, 0.2827], ["Ga", "2b", "1/3", "2/3", 0.4265], ["S", "2b", "1/3", "2/3", 0.7962], ["S", "6c", 0.0934, 0.5786, 0.2649], ["S", "6c", 0.0944, 0.241, 0.5613]]}}, "values": {"formation_energy_eV_per_atom": -1.843, "energy_above_hull_meV_per_atom": 1, "cohesive_energy_eV_per_atom": 5.08, "band_gap_eV": 1.75, "gap_is_direct": false, "least_direct_gap_eV": 1.78, "density_g_per_cm3": 5.36, "volume_Å3_per_atom": 21.21, "magnetic_order": "antiferromagnetic", "kind_of_order_is_decided_in_this_method": true, "net_moment_μB_per_formula_unit": 0.0, "dimensions_of_bonding": 3, "is_polar": true, "nearest_neighbours_Å": {"Ga–S": 2.25, "Mn–S": 2.5, "Gd–S": 2.78}, "neighbours": {"Gd": "7 S at 2.78 to 3.02 Å and 1 Mn at 3.42 Å [1 more S at 3.77 Å]", "Mn": "6 S (3 at 2.50 and 3 at 2.62 Å), 2 Mn at 3.08 Å and 3 Gd at 3.42 Å [MnS₆ octahedron, angles 85 to 92°]", "Ga": "4 S (1 at 2.25 and 3 at 2.27 Å) [GaS₄ tetrahedron, angles 103 to 115°]", "S1": "1 Ga at 2.25 Å and 3 Gd at 2.79 Å", "S2": "1 Ga at 2.27 Å and 3 Gd (1 at 2.78, 1 at 2.86 and 1 at 3.02 Å)", "S3": "2 Mn at 2.50 and 2.62 Å and 3 Gd (1 at 2.82, 1 at 2.83 and 1 at 2.92 Å)"}, "shortest_distances_of_other_pairs_Å": {"Gd–Ga": 3.59}, "lowest_mixture_of_other_formulas": [{"formula": "Gd3GaS6", "space_group": "Cmc2_1", "share_of_atoms": 0.833, "formation_energy_eV_per_atom": -1.988, "structure_is_by_analogy": true}, {"formula": "MnS", "space_group": "F-43m", "share_of_atoms": 0.167, "formation_energy_eV_per_atom": -1.12, "structure_is_from": "the Materials Project"}], "energy_above_that_mixture_meV_per_atom": 1}, "notes_on_the_results": {"notes": ["Through its 7 S, Gd shares a face with 1 Mn, edges with 4 Gd, 1 Mn and 1 Ga, and corners with 6 Gd, 1 Mn and 2 Ga. Through its 6 S, Mn shares faces with 3 Gd and 2 Mn, edges with 3 Gd, and corners with 3 Gd. Through its 4 S, Ga shares edges with 3 Gd, and corners with 6 Gd.", "The formation energy is relative to ferromagnetic hcp Gd, antiferromagnetic δ-Mn (lower in r²SCAN than its usual form), α-Ga and orthorhombic S₈.", "The MnS in the mixture lies 45 meV per atom below its usual form, which is in space group Fm-3m (COD 9008675).", "The relaxed crystal is itself among the listed phases, one from the Materials Project, and the Materials Project or the COD lists a sample in its space group.", "Without a U, the gap in r²SCAN of a compound with moments on an open d shell can be several times too narrow."]}, "run_times": {"relaxation_and_ground_state": ["The learned potential PET-OMat, first guess at the structure, which DFT may not use (24 atoms): 18 s on 4 vCPUs (Intel Xeon).", "r²SCAN single point, 3 runs (24 atoms, 36 k-points, spin-polarised): from 36 s (light settings) to 58 s on 4 vCPUs (AMD EPYC), summing to 2.3 min.", "r²SCAN single point, 34 runs (spin-polarised): from 14 s (24 atoms, 36 k-points, light settings) to 82 s (24 atoms, 96 k-points) on 16 vCPUs (AMD EPYC), summing to 16 min.", "r²SCAN relaxation, 3 runs (spin-polarised): from 38 s (48 atoms, 12 k-points, 4 steps) to 59 s (24 atoms, 36 k-points, 5 steps) on 16 vCPUs (AMD EPYC), summing to 2.3 min.", "r²SCAN single point with band energies, 4 runs (48 atoms, 48 k-points, spin-polarised): from 1.9 min (bands at 15 k-points) to 3.2 min (bands at 46 k-points) on 16 vCPUs (AMD EPYC), summing to 10 min.", "Together these used 7.7 vCPU-hours."]}}